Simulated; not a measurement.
{"formula": "CaSn2Se4", "space_group": "Cmcm", "property": "relaxed structure and formation energy", "method": {"name": "r²SCAN+rVV10", "program": "dft"}, "notes": ["A learned potential took the relaxation's first steps, and DFT finished it. No distortion of lower symmetry was looked for, except any that an order of spins or orbitals brings, so the crystal may be unstable against one.", "The values with spin–orbit coupling rest on a further run, with no atom moved. All the others leave it out.", "The hull is built from a list of measured and predicted phases of these elements, in the same method. Most of those were relaxed by a learned potential and then loosely by DFT, which in a few left the potential's cell as it was.", "The states at the Fermi level are averaged over about 0.1 eV.", "A label such as Se1 counts that element's sites, in the structure's order.", "The formation energy is relative to fcc Ca, grey Sn and trigonal Se.", "Our list of phases has no other structure of this formula, so none was compared."], "structure": {"cell": {"a": 4.026, "b": 13.071, "c": 13.801}, "sites": [["Ca", "4c", 0, 0.113, 0.25], ["Sn", "8f", 0, 0.3686, 0.0698], ["Se", "4a", 0, 0, 0], ["Se", "4c", 0, 0.4538, 0.25], ["Se", "8f", 0, 0.2729, 0.6163]], "relaxed_in": "r²SCAN+rVV10", "before_relaxation": {"source": "a calculated one from the Alexandria database", "space_group": "Cmcm", "cell": {"a": 4.129, "b": 13.408, "c": 13.495}, "sites": [["Ca", "4c", 0, 0.0962, 0.25], ["Sn", "8f", 0, 0.3629, 0.0636], ["Se", "4a", 0, 0, 0], ["Se", "4c", 0, 0.4422, 0.25], ["Se", "8f", 0, 0.2777, 0.6266]]}}, "values": {"formation_energy_eV_per_atom": -0.91, "energy_above_hull_meV_per_atom": 84, "cohesive_energy_eV_per_atom": 3.76, "band_gap_eV": 0.0, "states_at_fermi_level_per_eV_per_atom": 0.25, "unenhanced_sommerfeld_coefficient_mJ_per_K2_per_mol_of_atoms": 0.6, "density_g_per_cm3": 5.43, "volume_Å3_per_atom": 25.94, "magnetic_order": "none", "formation_energy_with_spin_orbit_eV_per_atom": -0.905, "band_gap_with_spin_orbit_eV": 0.0, "states_at_fermi_level_with_spin_orbit_per_eV_per_atom": 0.25, "dimensions_of_bonding": 3, "is_polar": false, "nearest_neighbours_Å": {"Sn–Se": 2.72, "Ca–Se": 2.9}, "neighbours": {"Ca": "8 Se (2 at 2.90, 4 at 3.11 and 2 at 3.75 Å) [1 more Se at 4.45 Å]", "Sn": "6 Se at 2.72 to 2.86 Å [SnSe₆ octahedron, angles 85 to 94°]", "Se1": "4 Sn at 2.82 Å and 2 Ca at 3.75 Å", "Se2": "2 Sn at 2.72 Å and 2 Ca at 2.90 Å", "Se3": "3 Sn (2 at 2.81 and 1 at 2.86 Å) and 2 Ca at 3.11 Å"}, "shortest_distances_of_other_pairs_Å": {"Sn–Sn": 3.94}, "lowest_mixture_of_other_formulas": [{"formula": "SnSe2", "space_group": "P-3m1", "share_of_atoms": 0.429, "formation_energy_eV_per_atom": -0.443, "structure_is_from": "the Materials Project"}, {"formula": "CaSe", "space_group": "Fm-3m", "share_of_atoms": 0.286, "formation_energy_eV_per_atom": -2.337, "structure_is_from": "the Materials Project"}, {"formula": "SnSe", "space_group": "Pnma", "share_of_atoms": 0.286, "formation_energy_eV_per_atom": -0.478, "structure_is_from": "the Materials Project"}], "energy_above_that_mixture_meV_per_atom": 84}, "notes_on_the_results": {"notes": ["Through its 8 Se, Ca shares faces with 2 Ca, edges with 10 Sn, and corners with 2 Ca and 4 Sn. Through its 6 Se, Sn shares edges with 5 Ca and 5 Sn, and corners with 2 Ca and 3 Sn (Sn–Se–Sn 132 to 180°).", "No moments survive from a start with parallel spins.", "It has no gap, as the valence and conduction bands overlap, by at least 0.31 eV.", "With spin–orbit coupling it has no gap, as the valence and conduction bands overlap by at least 0.32 eV. Without it there is none, as they overlap by at least 0.31 eV. The two overlaps come from different k-points, so a change in them needn't all be the coupling's."], "on_the_method": {"known_error": "On compounds with a large volume per atom in our tests, it missed measured formation enthalpies by 0.06 eV per atom and volumes by 1.7% on average. Its competing phases and elements may have used any of our builds. Put on one zero, their energies agreed within 0.13 meV per atom in nine of ten, but about one magnetic run in fifty ended in another state."}}, "run_times": {"relaxation_and_ground_state": ["The learned potential PET-MAD, first guess at the structure, which DFT may not use (14 atoms): 13 s on 4 vCPUs (AMD EPYC).", "r²SCAN+rVV10 single point, 2 runs (14 atoms): 15 s (24 k-points, spin-polarised) and 20 s (96 k-points, light settings) on 4 vCPUs.", "r²SCAN+rVV10 single point, 2 runs (14 atoms): 8 s (96 k-points, spin-polarised, light settings) and 26 s (288 k-points) on 16 vCPUs (Intel Xeon).", "r²SCAN+rVV10 relaxation, 2 runs (14 atoms): 17 s (108 k-points, 7 steps) and 37 s (288 k-points, 4 steps) on 16 vCPUs (Intel Xeon).", "r²SCAN+rVV10 single point with band energies, 4 runs (14 atoms, 180 k-points): from 15 s (bands at 124 k-points) to 37 s (bands at 382 k-points) on 16 vCPUs, summing to 1.8 min.", "r²SCAN+rVV10 single point with density of states (14 atoms, 96 k-points, 768-point k-mesh for the density of states): 21 s on 16 vCPUs (Intel Xeon).", "r²SCAN+rVV10+SOC single point with density of states (14 atoms, 96 k-points, 768-point k-mesh for the density of states): 90 s on 16 vCPUs (Intel Xeon).", "r²SCAN+rVV10+SOC single point with band energies (14 atoms, 96 k-points, bands at 14 k-points): 33 s on 16 vCPUs (Intel Xeon).", "Together these used 94 vCPU-minutes."]}}